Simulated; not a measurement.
{"formula": "Cu2InAlS4", "space_group": "I-42m", "property": "Seebeck coefficient against doping and temperature", "of": {"carriers": "electrons"}, "method": {"name": "Boltzmann equation at a constant relaxation time, on HSE06's bands with spin–orbit coupling, as our own script fitted them to its levels and r²SCAN's", "program": "The DFT code and BoltzTraP2 26.3.1", "known_error": "In our tests on 16 doped crystals with gaps under 1 eV in r²SCAN, it missed 66 measured coefficients by 20 μV/K in the median, and nine in ten by under 70."}, "notes": ["BoltzTraP2 interpolated the bands from 164 k-points that symmetry leaves distinct, and misses further points near the edges by about 2 meV.", "Each mass is that of one parabolic band with as many electrons and the same conductivity or Seebeck coefficient.", "The values without an axis are for grains of all orientations side by side.", "While one sign of carrier conducts, the coefficient depends on how the relaxation time changes with energy, and not on its length. The second set of values has scattering in proportion to the density of states, which in doped crystals missed measurements by more, nearly always falling short, and sometimes had the wrong sign.", "Doping only moves the Fermi level in the static crystal's bands, which is crude at 10²¹ per cm³. Phonon drag and polarons are left out, and whether the crystal can be so doped or so heated isn't calculated.", "The remaining notes are on the crystal's structure and ground state.", "r²SCAN puts Cu's and Ag's filled d levels too high, so such a compound's gap is typically 0.6 to 1.1 eV too narrow, and can close."], "caution": "Some of these results are doubtful; see the notes after them.", "values": {"net_doping_per_cm3": [1e+18, 1e+19, 1e+20, 1e+21], "seebeck_coefficient_microvolt_per_K": {"300 K": [-303, -128, -35, null], "600 K": [-395, -206, -70, null], "900 K": [-453, -260, -107, null]}, "seebeck_coefficient_with_scattering_by_density_of_states_microvolt_per_K": {"300 K": [-251, -88, -12, null], "600 K": [-338, -153, -27, null], "900 K": [-390, -198, -45, null]}, "seebeck_coefficient_by_axis_microvolt_per_K": {"a": {"300 K": [-304, -129, -36, null], "600 K": [-396, -207, -72, null], "900 K": [-455, -262, -111, null]}, "c": {"300 K": [-301, -126, -33, null], "600 K": [-391, -202, -65, null], "900 K": [-447, -254, -97, null]}}, "conductivity_over_relaxation_time_1e18_per_ohm_m_s": {"300 K": [0.12, 1.1, 9.0, null], "600 K": [0.11, 1.1, 8.7, null], "900 K": [0.1, 1.0, 8.3, null]}, "conductivity_over_relaxation_time_by_axis_1e18_per_ohm_m_s": {"a": {"300 K": [0.13, 1.2, 9.8, null], "600 K": [0.12, 1.2, 9.6, null], "900 K": [0.11, 1.1, 9.2, null]}, "c": {"300 K": [0.1, 0.98, 7.2, null], "600 K": [0.094, 0.91, 7.0, null], "900 K": [0.085, 0.82, 6.5, null]}}, "undoped_seebeck_coefficient_microvolt_per_K": {"900 K": -612}, "undoped_seebeck_coefficient_with_scattering_by_density_of_states_microvolt_per_K": {"900 K": -968}, "undoped_seebeck_coefficient_by_axis_microvolt_per_K": {"a": {"900 K": -616}, "c": {"900 K": -602}}, "undoped_conductivity_over_relaxation_time_1e18_per_ohm_m_s": {"900 K": 0.00012}, "undoped_conductivity_over_relaxation_time_by_axis_1e18_per_ohm_m_s": {"a": {"900 K": 0.00013}, "c": {"900 K": 0.0001}}, "undoped_carriers_of_each_sign_per_cm3": {"900 K": 990000000000000.0}, "fermi_level_above_the_conduction_band_bottom_eV": {"300 K": [-0.02, 0.06, 0.29, null], "600 K": [-0.11, 0.03, 0.28, null], "900 K": [-0.21, -0.02, 0.26, null]}, "conductivity_mass_in_electron_masses": {"300 K": [0.24, 0.25, 0.31, null], "600 K": [0.25, 0.26, 0.32, null], "900 K": [0.28, 0.28, 0.34, null]}, "seebeck_mass_in_electron_masses": {"300 K": [0.22, 0.23, 0.25, null], "600 K": [0.23, 0.23, 0.26, null], "900 K": [0.24, 0.25, 0.28, null]}, "highest_power_factor_over_relaxation_time_1e10_W_per_m_K2_s": {"300 K": 1.9, "600 K": 5.1, "900 K": 12}, "doping_at_that_power_factor_per_cm3": {"300 K": 9e+18, "600 K": 3e+19, "900 K": 3e+20}, "seebeck_coefficient_at_that_power_factor_microvolt_per_K": {"300 K": -138, "600 K": -136, "900 K": -78}, "with_a_coefficient_of_at_least_100_microvolt_per_K": {"highest_power_factor_over_relaxation_time_1e10_W_per_m_K2_s": {"900 K": 9.6}, "doping_at_that_power_factor_per_cm3": {"900 K": 1e+20}, "seebeck_coefficient_at_that_power_factor_microvolt_per_K": {"900 K": -100}}, "gap_of_these_bands_eV": 1.75}, "structure": {"cell": {"a": 5.416, "c": 10.739}, "sites": [["Cu", "4d", 0, 0.5, 0.25], ["In", "2a", 0, 0, 0], ["Al", "2b", 0, 0, 0.5], ["S", "8i", 0.2325, 0.2325, 0.3689]], "relaxed_in": "r²SCAN", "starting_structure": "a calculated one from the Alexandria database"}, "ground_state": {"method": "r²SCAN", "program": "dft", "energy_above_hull_meV_per_atom": 4, "magnetic_order": "none"}, "notes_on_the_results": {"notes": ["The bands are r²SCAN's, corrected by a fit to HSE06's own levels at 50 k-points. Near the edges the fit misses a point that is left out of it by about 3 meV, on average.", "The bands have a gap of 1.75 eV, against a gap of 0.87 eV in r²SCAN with spin–orbit coupling.", "Within 0.3 eV of their bottom, the conduction bands have minima at Γ (one valley).", "The undoped values hang on the gap, and the coefficient above all on the assumption that electrons and holes have the same relaxation time. At 900 K they hold only for a perfect crystal, since a real one's defects can outnumber so few carriers. At 900 K the coefficient can be tens of μV/K off, since the sums count no state over 18 kT from the Fermi level. At 300 and 600 K the gap is too wide for the sums to give them.", "A null Seebeck coefficient at one doping is where the Fermi level would lie over 0.5 eV beyond the gap, which wasn't calculated.", "The highest power factor is sought among the dopings of 10¹⁷ to 10²¹ per cm³ that give the coefficient the carriers' own sign, and leave the Fermi level within 0.5 eV of the gap. At 900 K it is still rising at one of those limits. At 900 K its coefficient is under 100 μV/K in size, so the carriers' own conduction of heat would leave a poor thermoelectric."]}, "run_times": {"this_property": ["r²SCAN+SOC single point with band energies, 4 runs (8 atoms, 147 k-points): from 12 s (bands at 34 k-points) to 24 s (bands at 87 k-points) on 16 vCPUs (AMD EPYC), summing to 63 s.", "r²SCAN+SOC single point with band energies, 3 runs (8 atoms, 147 k-points): from 24 s (bands at 3 k-points) to 27 s (bands at 8 k-points) on 4 vCPUs (AMD EPYC), summing to 76 s.", "Gaussian-process model of a hybrid's correction to the bands, 3 runs: 1 s each on 4 vCPUs (AMD EPYC), summing to 3 s.", "HSE06+SOC single point with band energies, 2 runs (8 atoms, 32 k-points, light settings): 2.3 min (bands at 19 k-points) and 3.0 min (bands at 23 k-points) on 16 vCPUs (AMD EPYC).", "BoltzTraP2, band interpolation and Boltzmann transport (8 atoms, 10 bands, 164 irreducible k-points): 4 s on 4 vCPUs (AMD EPYC).", "BoltzTraP2, band interpolation and search for valleys (8 atoms, 10 bands, 164 irreducible k-points): 2 s on 4 vCPUs (AMD EPYC).", "Together these used 1.8 vCPU-hours."]}}